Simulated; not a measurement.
{"formula": "TbH3", "space_group": "Fm-3m", "property": "Bader charges", "method": {"name": "r²SCAN, with Bader's analysis of the density", "program": "our DFT code", "known_error": "In our tests on ten compounds of lanthanides with 4f in the core, our DFT code's charge on the lanthanide was 0.03 to 0.08 e higher than VASP's, and no other element's differed by more."}, "notes": ["Sites are numbered by element in the order of the structure's list, and are given only where an element's atoms differ by 0.05 e or more.", "A Bader charge is not an oxidation state: in a salt it's usually smaller, and in an alloy it also counts how the atoms share the space.", "Our own script averages the atoms' charges, and gives any maximum of the density on a bond between two like atoms of a non-metal or metalloid to those atoms.", "Electrons between the atoms, as in an electride, count as an atom's unless the density has a maximum there.", "The remaining notes are on the crystal's structure and ground state.", "A real form can lie above another if it is made at high pressure or temperature. DFT can also misrank two forms, as r²SCAN puts rutile above anatase, and hcp Co above bcc.", "Tb is calculated as trivalent, with its 4f electrons held in the core, so their moment and levels are left out. Its PAW file is pslibrary's, regenerated with an added f projector that was set by agreement with VASP."], "caution": "The crystal's structure or ground state is in some doubt; see the notes after the results.", "structure": {"cell": {"a": 5.179}, "sites": [["Tb", "4a", 0, 0, 0], ["H", "4b", 0.5, 0.5, 0.5], ["H", "8c", 0.25, 0.25, 0.25]], "relaxed_in": "r²SCAN", "starting_structure": "a calculated one from the Materials Project"}, "values": {"mean_charges_e": {"Tb": 1.86, "H": -0.62}, "charges_of_unlike_sites_e": {"H1": -0.57, "H2": -0.64}, "mean_basin_volumes_Å3": {"Tb": 14.7, "H": 6.7}}, "ground_state": {"method": "r²SCAN", "program": "our DFT code", "energy_above_hull_meV_per_atom": 75, "magnetic_order_without_4f_moments": "none"}, "notes_on_the_results": {"notes": ["The remaining notes are on the crystal's structure and ground state.", "The crystal lies 75 meV per atom above another structure of this formula, one from the Materials Project in space group P-3c1."]}, "run_times": {"this_property": ["Our DFT code, r²SCAN single point with Bader charges (4 atoms, 18×18×18 k-mesh): 4 s on 4 vCPUs (AMD EPYC)."]}}